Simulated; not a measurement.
{"formula": "Ti4AuC3", "space_group": "P6_3/mmc", "property": "electric field gradients and quadrupole couplings", "method": {"name": "r²SCAN", "program": "dft", "known_error": "These runs use's own PAW data, which differ from the ground state's."}, "notes": ["The gradients are for atoms at rest. Vzz is the tensor's principal value of largest size. A coupling is the size of eQVzz/h, for the isotope's tabulated quadrupole moment Q (Stone, IAEA, INDC(NDS)-0833, 2021). A site's number counts its element's sites in the structure's order.", "Spin–orbit coupling is left out, which can move the gradients at and beside Au. In our tests it moved some heavy elements' by next to nothing, and Bi's in Bi₂Se₃ by over half."], "values": {"sites": {"Ti1": {"Vzz_1e21_V_per_m2": 2.82, "asymmetry": 0.0, "isotope": "49Ti", "quadrupole_coupling_size_MHz": 16.8, "highest_NQR_line_MHz": 3.61}, "Ti2": {"Vzz_1e21_V_per_m2": -0.14, "asymmetry": 0.0, "isotope": "49Ti", "quadrupole_coupling_size_MHz": 0.822, "highest_NQR_line_MHz": 0.176}, "Au": {"Vzz_1e21_V_per_m2": -35.7, "asymmetry": 0.0, "Vzz_axis": "along c", "isotope": "197Au", "quadrupole_coupling_size_MHz": 472, "highest_NQR_line_MHz": 236}, "C1": {"Vzz_1e21_V_per_m2": 0.43, "asymmetry": 0.0}, "C2": {"Vzz_1e21_V_per_m2": 0.32, "asymmetry": 0.0}}}, "structure": {"cell": {"a": 3.077, "c": 23.481}, "sites": [["Ti", "4e", 0, 0, 0.1541], ["Ti", "4f", "1/3", "2/3", 0.0512], ["Au", "2c", "1/3", "2/3", 0.25], ["C", "2a", 0, 0, 0], ["C", "4f", "1/3", "2/3", 0.6086]], "relaxed_in": "r²SCAN", "starting_structure": "a calculated one from the Open Quantum Materials Database"}, "ground_state": {"method": "r²SCAN", "program": "dft", "energy_above_hull_meV_per_atom": 4, "magnetic_order": "none"}, "notes_on_the_results": {"notes": ["By Löwdin's projections in the DFT code, Au's d orbitals hold 9.62 electrons, and dxy + dx²−y² − (dxz + dyz)/2 − dz² is +0.07, with z along the axis of Vzz. These counts move charge from anions to cations, so they compare only between sites with like neighbours, and to about 0.03 electron. A positive imbalance makes Vzz more positive, but uneven p orbitals, which aren't counted, often outweigh it.", "The gradient at Au is less sure than the known error says. Those of linear gold(I) were 11 to 38% too small, and those of square-planar gold(III) up to 1.9 mm/s off, most of all where the measured one is near zero.", "At Ti1, Ti2, C1 and C2, a coarser mesh of k-points may change the gradient by up to a quarter, or by 0.04 × 10²¹ V/m² where it is small."]}, "run_times": {"this_property": ["r²SCAN single point with electric field gradients (16 atoms, 1,323 k-points): 1.7 min on 4 vCPUs (Intel Xeon).", "r²SCAN single point with electric field gradients on a coarser k-mesh as a check (16 atoms, 768 k-points): 34 s on 4 vCPUs (Intel Xeon).", "r²SCAN single point (16 atoms, 768 k-points): 32 s on 4 vCPUs (AMD EPYC).", "Together these used 11 vCPU-minutes."]}}